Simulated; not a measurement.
{"formula": "AgMnSeF2", "space_group": "P4/mmm", "property": "Bader charges", "method": {"name": "r²SCAN, with Bader's analysis of the density", "program": "our DFT code", "known_error": "In our tests on over 100 crystals, our DFT code's and VASP's mean charges of an element differed by 0.01 e in the median, and by about 0.3 e at most, in perchlorates, where our DFT code's match a calculation with all the electrons."}, "notes": ["A Bader charge is not an oxidation state: in a salt it's usually smaller, and in an alloy it also counts how the atoms share the space.", "Our own script averages the atoms' charges, and gives any maximum of the density on a bond between two like atoms of a non-metal or metalloid to those atoms.", "Electrons between the atoms, as in an electride, count as an atom's unless the density has a maximum there.", "The remaining notes are on the crystal's structure and ground state.", "Without a U, r²SCAN can turn an insulating oxide or halide with moments into a metal.", "r²SCAN can give a metal moments that are too large, or that the real one lacks, and can choose the wrong order."], "structure": {"cell": {"a": 3.875, "c": 5.474}, "sites": [["Ag", "1a", 0, 0, 0], ["Mn", "1d", 0.5, 0.5, 0.5], ["Se", "1c", 0.5, 0.5, 0], ["F", "2e", 0, 0.5, 0.5]], "relaxed_in": "r²SCAN", "starting_structure": "a calculated one from the Alexandria database"}, "values": {"mean_charges_e": {"Ag": 0.48, "Mn": 1.71, "Se": -0.66, "F": -0.77}, "mean_basin_volumes_Å3": {"Ag": 20.8, "Mn": 9.2, "Se": 25.4, "F": 13.4}}, "ground_state": {"method": "r²SCAN", "program": "our DFT code", "energy_above_hull_meV_per_atom": 95, "magnetic_order": "ferromagnetic"}, "run_times": {"this_property": ["Our DFT code, r²SCAN single point with Bader charges (5 atoms, 1,296 k-points, spin-polarised): 52 s on 4 vCPUs (AMD EPYC)."]}}